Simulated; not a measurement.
{"formula": "Ti5ZnGa4", "space_group": "P4/mmm", "property": "relaxed structure and formation energy", "method": {"name": "r²SCAN", "program": "dft", "known_error": "On alloys and other crystals with few anions or none in our tests, it missed measured formation enthalpies by 0.05 eV per atom and volumes by 1.5% on average. Its competing phases and elements may have used any of our builds. Put on one zero, their energies agreed within 0.13 meV per atom in nine of ten, but about one magnetic run in fifty ended in another state."}, "notes": ["A learned potential took the relaxation's first steps, and DFT finished it. No distortion of lower symmetry was looked for, except any that an order of spins or orbitals brings, so the crystal may be unstable against one.", "The hull is built from a list of measured and predicted phases of these elements, in the same method. Most of those were relaxed by a learned potential and then loosely by DFT, which in a few left the potential's cell as it was.", "In our tests the cohesive energies of 22 transition metals missed by 0.4 eV per atom on average, and a compound carries its elements' errors in proportion.", "The states at the Fermi level are averaged over about 0.1 eV.", "A label such as Ti1 counts that element's sites, in the structure's order.", "The formation energy is relative to ω-Ti (lower in r²SCAN than its usual form), hcp Zn and α-Ga.", "Our list of phases has no other structure of this formula, so none was compared.", "A non-collinear magnetic order, of which none was calculated, may be lower.", "r²SCAN can give a metal moments that are too large, or that the real one lacks, and can choose the wrong order."], "caution": "Some of these results are doubtful; see the notes after them.", "structure": {"cell": {"a": 2.796, "c": 19.777}, "sites": [["Ti", "1a", 0, 0, 0], ["Ti", "2g", 0, 0, 0.1999], ["Ti", "2g", 0, 0, 0.4009], ["Zn", "1d", 0.5, 0.5, 0.5], ["Ga", "2h", 0.5, 0.5, 0.1], ["Ga", "2h", 0.5, 0.5, 0.2999]], "relaxed_in": "r²SCAN", "before_relaxation": {"source": "a calculated one from the Alexandria database", "space_group": "P4/mmm", "cell": {"a": 2.819, "c": 19.72}, "sites": [["Ti", "1a", 0, 0, 0], ["Ti", "2g", 0, 0, 0.2014], ["Ti", "2g", 0, 0, 0.4003], ["Zn", "1d", 0.5, 0.5, 0.5], ["Ga", "2h", 0.5, 0.5, 0.1006], ["Ga", "2h", 0.5, 0.5, 0.3012]]}}, "values": {"formation_energy_eV_per_atom": -0.474, "energy_above_hull_meV_per_atom": 15, "cohesive_energy_eV_per_atom": 4.1, "band_gap_eV": 0.0, "states_at_fermi_level_per_eV_per_atom": 0.51, "unenhanced_sommerfeld_coefficient_mJ_per_K2_per_mol_of_atoms": 1.21, "density_g_per_cm3": 6.27, "volume_Å3_per_atom": 15.46, "magnetic_order": "antiferromagnetic", "kind_of_order_is_decided_in_this_method": false, "net_moment_μB_per_formula_unit": 0.0, "dimensions_of_bonding": 3, "is_polar": false, "nearest_neighbours_Å": {"Ti–Zn": 2.78, "Ga–Ga": 2.8, "Ti–Ga": 2.8}, "neighbours": {"Ti1": "8 Ga at 2.80 Å and 4 Ti at 2.80 Å [cuboctahedron]", "Ti2": "8 Ga at 2.80 Å and 4 Ti at 2.80 Å [cuboctahedron]", "Ti3": "4 Zn at 2.78 Å, 4 Ti at 2.80 Å and 4 Ga at 2.81 Å [cuboctahedron]", "Zn": "8 Ti at 2.78 Å and 4 Zn at 2.80 Å [cuboctahedron]", "Ga1": "8 Ti at 2.80 Å and 4 Ga at 2.80 Å [cuboctahedron]", "Ga2": "4 Ga at 2.80 Å and 8 Ti (4 at 2.80 and 4 at 2.81 Å) [cuboctahedron]"}, "shortest_distances_of_other_pairs_Å": {"Zn–Ga": 3.96}, "lowest_mixture_of_other_formulas": [{"formula": "Ti5Ga3", "space_group": "I4/mcm", "share_of_atoms": 0.4, "formation_energy_eV_per_atom": -0.507, "structure_is_from": "the Materials Project"}, {"formula": "TiGa", "space_group": "P4/mmm", "share_of_atoms": 0.4, "formation_energy_eV_per_atom": -0.527, "structure_is_from": "the Materials Project"}, {"formula": "TiZn2Ga", "space_group": "P4/mmm", "share_of_atoms": 0.2, "formation_energy_eV_per_atom": -0.374, "structure_is_by_analogy": true}], "energy_above_that_mixture_meV_per_atom": 15}, "notes_on_the_results": {"notes": ["The relaxed crystal is itself among the listed phases, one from Alexandria.", "The magnetic order is undecided, since the lowest states are too close to rank with confidence."]}, "run_times": {"relaxation_and_ground_state": ["The learned potential PET-MAD, first guess at the structure, which DFT may not use (10 atoms): 12 s on 4 vCPUs (AMD EPYC).", "r²SCAN single point, 10 runs: from 10 s (10 atoms, 196 k-points, light settings) to 43 s (20 atoms, 98 k-points, spin-polarised, light settings) on 4 vCPUs (AMD EPYC), summing to 3.9 min.", "r²SCAN single point, 16 runs (spin-polarised): from 11 s (20 atoms, 100 k-points, light settings) to 2.2 min (40 atoms, 256 k-points) on 16 vCPUs, summing to 8.6 min.", "r²SCAN relaxation, 3 runs (spin-polarised): from 16 s (10 atoms, 242 k-points, 5 steps) to 67 s (20 atoms, 512 k-points, 4 steps) on 16 vCPUs (AMD EPYC), summing to 2.3 min.", "r²SCAN single point (10 atoms, 1,024 k-points, spin-polarised): 1.9 min on 16 vCPUs (AMD EPYC).", "r²SCAN single point with band energies, 2 runs (20 atoms, 512 k-points, bands at 110 k-points, spin-polarised): 55 to 75 s each on 16 vCPUs.", "Together these used 4.2 vCPU-hours."]}}